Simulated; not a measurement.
{"formula": "CsAg2CeBr6", "space_group": "R3", "property": "band gap", "method": {"name": "HSE06, without phonons or spin–orbit coupling", "program": "dft", "known_error": "We have no test on such magnets, and in our tests on 44 magnetic insulators of 3d metals HSE06 missed the measured gap by 0.7 eV on average."}, "notes": ["The least direct gap is taken within one spin.", "HSE06's band edges were sought on its k-mesh, at points where the ground state's bands lie at or near their edges, and where its own levels pointed to a narrower gap. So a place that symmetry doesn't fix is usually taken from those bands, and is only rough.", "Coordinates of k are in the reciprocal axes of the conventional cell.", "The remaining notes are on the crystal's structure and ground state.", "r²SCAN+U can choose the wrong magnetic order, or give one to a crystal that really has none."], "caution": "The crystal's structure or ground state is in some doubt; see the notes after the results.", "structure": {"cell": {"a": 7.542, "c": 20.607}, "sites": [["Cs", "3a", 0, 0, 0], ["Ag", "3a", 0, 0, 0.2089], ["Ag", "3a", 0, 0, 0.7288], ["Ce", "3a", 0, 0, 0.5384], ["Br", "9b", 0.0103, 0.325, 0.8045], ["Br", "9b", 0.1256, 0.7893, 0.2995]], "relaxed_in": "r²SCAN+U (U = 1 eV on Ce)", "starting_structure": "a calculated one from the Alexandria database"}, "values": {"band_gap_eV": 3.18, "gap_type": "between opposite spins", "valence_top_at": "near k = (0, 0, 0.42)", "conduction_bottom_at": "Γ", "least_direct_gap_eV": 3.28, "least_direct_gap_at": "Γ", "sizes_of_the_largest_moments_within_atomic_spheres_μB": {"Ce": 0.99}}, "ground_state": {"method": "r²SCAN+U", "program": "dft", "energy_above_hull_meV_per_atom": 47, "band_gap_eV": 2.03, "magnetic_order": "ferromagnetic", "kind_of_order_is_decided_in_this_method": false}, "notes_on_the_results": {"notes": ["The valence top is in the majority spin, and the conduction bottom in the other.", "At their nearest, the two edges' k-points lie 0.13 Å⁻¹ apart.", "The remaining notes are on the crystal's structure and ground state.", "The magnetic order is undecided, since the lowest states are too close to rank with confidence. The spins lie 7.5 Å or more apart and hardly couple, so they would be paramagnetic at all but the lowest temperatures."]}, "run_times": {"this_property": ["HSE06 single point with band energies (10 atoms, 25 k-points, bands at 6 k-points, spin-polarised): 8.6 min on 16 vCPUs (Intel Xeon)."]}}